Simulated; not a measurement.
{"property": "adsorption energy", "adsorbate": "NO", "adsorbate_name": "nitric oxide", "adsorbate_formula": "NO", "surface": "bare NiSi(010), in the setting Pnma, whose b is the shortest axis", "series": ["Adsorption of light diatomic gases on bare NiSi(010), in the setting Pnma, whose b is the shortest axis, changing the molecule", "Adsorption of NO on bare silicides and aluminides, changing the compound"], "definition": "The energy of the slab with one adsorbate, less those of the relaxed clean slab and the free adsorbate, so that a negative one means binding. It has no zero-point, thermal or spin–orbit term.", "method": "Plane-wave PAW DFT, with a dipole correction and Gaussian smearing of 0.2 eV, extrapolated to none. r²SCAN+rVV10 relaxed the slabs at a cutoff of 570 eV with a shifted 2×2 mesh, and their energies are single points with a shifted 3×3 mesh. rev-vdW-DF2, vdW-DF2 and RPBE each relaxed the lowest structure and its references again, with no search of its own (so a looser form may be lower in it) and with the slab scaled to its own lattice, at 510 eV (570 for vdW-DF2). The free adsorbate is in a box, at Γ with 0.01 eV of smearing. The DFT code's cutoffs are the middle of a smooth edge, and its single points have its search for lower electronic states. The slab's runs have no spin, and that with the adsorbate was tested for a magnetic state.", "slab": "The slab was cut from the bulk crystal, with 5 atomic layers. The lowest 2 are held at the bulk's places. Its cell has 40 Ni and 40 Si, and one adsorbate on one side, which is 0.89 per nm².", "search": "The learned potential PET-MAD with D3 and another learned potential proposed poses from 208 starts and 24 further moves. DFT took a few steps in 13 trials, and went on to relax 5. The search was for the whole molecule, and didn't look for its reactions, whose products may lie much lower. Starts were put in contact, so a barrier may lie between the gas and a structure here.", "known_errors": "This sort of face wasn't checked against measurements. On others r²SCAN+rVV10 mostly bound small adsorbates too strongly, with mean errors of 23% for atoms, radicals and CO on bare metals, 31% for other molecules there and 41% on bare conducting compounds. Against the RPA on its own structures, on Cu, Ru, Mo and TiN, r²SCAN+rVV10 bound molecules more strongly by 0.42 eV on average (44%, in 38 cases), and atoms and radicals by 0.45 eV (12%, in 17). rev-vdW-DF2 did so by 21% and 13%. In 70 random cases, two searches that were at least as thorough as this one differed by over 0.05 eV in five (by up to 1.2 eV, or about 50%), and in a sixth only one of them found a minimum with the molecule whole. So a lower structure is missed in a few per cent or more. In 25 cases, 1.3 to 2 times the area moved the energy by 0.02 eV on average (1%), and 0.19 at most. On ten metallic faces two more held layers moved CO's and O's energies by 0.06 eV on average (2%), and by 0.13 at most.", "notes": ["This five-layer slab takes a (1×2) distortion of up to 0.5 Å, which is calculated and not a measured one, and an adsorbate can change it.", "The energies here count from a higher, metastable form."], "adsorption_energy_eV": {"r²SCAN+rVV10": -2.67, "rev-vdW-DF2": -2.58, "vdW-DF2": null, "RPBE": -1.62}, "why_null": {"vdW-DF2": "It didn't keep this form in that functional. It is split into N (bonded to the surface's Ni and Si) and O (bonded to the surface's Si). Within the adsorbate 1 N–O bond opened. Within the slab 2 Ni–Si bonds opened and 1 Si–Si bond formed."}, "agreement": "The 3 functionals agree on the sign. They span 1.05 eV, or 39% of r²SCAN+rVV10's value.", "lower_product_from_another_start": {"about": "So in r²SCAN+rVV10 the whole adsorbate is at best metastable. The barrier to this wasn't calculated and may be high, and other products may lie lower.", "binding": "It is split into N (bonded to the surface's Ni and Si) and O (bonded to the surface's Si). Within the adsorbate 1 N–O bond opened. Within the slab 4 Ni–Si bonds opened.", "energy_from_the_same_zero_eV": {"r²SCAN+rVV10": -6.07, "rev-vdW-DF2": -5.74, "vdW-DF2": -5.41, "RPBE": -4.66}}, "log10_of_the_desorption_rate_per_s": {"about": "Only an estimate, which takes the binding energy for the barrier. Its prefactor of 1e15 per second is assumed, and could be off by two or three powers of ten. Each 0.1 eV of error in the energy is about another, and r²SCAN+rVV10 mostly binds too strongly, so the true rate is probably higher, and may lie outside the range. A reaction may come first.", "150 °C": {"r²SCAN+rVV10": -17, "range_over_the_functionals": [-17, -4]}, "300 °C": {"r²SCAN+rVV10": -8, "range_over_the_functionals": [-8, 1]}}, "in_r²SCAN+rVV10": {"geometry": {"about": "A bond here is a distance within 0.4 Å of the sum of two covalent radii, or 0.3 Å with H.", "binding": "Its O is bonded to 1 Si of the surface; its N is bonded to 1 Ni and 1 Si of the surface.", "bonds_to_the_surface": {"adsorbate O to surface Si": {"ang": [1.69], "bond_index_ICOBI": [0.66]}, "adsorbate N to surface Si": {"ang": [1.77], "bond_index_ICOBI": [0.89]}, "adsorbate N to surface Ni": {"ang": [1.91], "bond_index_ICOBI": [0.35]}}, "height_of_its_lowest_N_over_the_outermost_Ni_and_Si_ang": 0.64, "its_most_changed_bonds_free_and_adsorbed_ang": {"N–O": [[1.146, 1.456]]}, "largest_move_in_the_slab_but_for_H_ang": {"Si": 0.83}, "shortest_distance_to_its_periodic_images_ang": 8.98}, "parts_of_the_energy_eV": {"straining_the_slab": 0.77, "straining_the_adsorbate": 2.52, "joining_the_two_in_those_shapes": -5.96}, "rVV10's_term_within_the_whole_eV": -0.19, "bader_charges_e": {"net_on_the_adsorbate's_atoms": -1.98, "at_its_closest_bonds_before_and_after": {"adsorbate O": [-0.45, -1.01], "surface Si": [0.3, 1.1], "adsorbate N": [0.45, -0.98], "surface Ni": [-0.28, -0.14]}}, "dipole_of_the_free_adsorbate_debye": 0.18, "work_function_clean_and_covered_eV": [4.81, 5.02], "d_band_centre_of_the_clean_site_from_the_fermi_level_eV": {"Ni": -1.93}, "moments_muB": {"free_adsorbate": 1.0, "clean_slab": 0.0, "slab_with_the_adsorbate": 0.0, "of_which_on_the_adsorbate_by_hirshfeld": 0.0}, "vibrations": {"about": "Harmonic and unscaled. The slab is fixed but for atoms bonded to the adsorbate (unless 6.5 or more times as heavy as their partner), so some modes are partly the slab's. The zero-point change is with all of it fixed. The adsorbed list has only modes with over 12% of their kinetic energy on the adsorbate. Modes against the surface are rough, and those under 100 cm⁻¹ aren't listed.", "free_per_cm": [1957], "adsorbed_per_cm": [799, 752, 717, 443, 365, 309, 301, 292, 234, 190, 176, 171, 133], "change_of_zero_point_energy_on_adsorption_eV": 0.06}, "other_relaxed_structures": [{"binding": "Its N is bonded to 1 Ni and 1 Si of the surface; its O is bonded to 1 Si of the surface. Within the slab 2 Ni–Si bonds opened.", "closest_bonds": ["adsorbate N to surface Si, 1.73 Å", "adsorbate O to surface Si, 1.68 Å"], "energy_from_the_same_zero_eV": -2.64}, {"binding": "Its N is bonded to 2 Si of the surface; its O is bonded to 1 Ni of the surface. Within the slab 2 Ni–Si bonds opened.", "closest_bonds": ["adsorbate N to surface Si, 1.82 Å", "adsorbate N to surface Si, 1.82 Å"], "energy_from_the_same_zero_eV": -2.18}], "structure": {"about": "In Å, from the slab's nearest atom, with z along the outward normal.", "cell_ang": [[10.179, 0.0, 0.0], [0.0, 11.095, 0.0], [0.0, 0.0, 24.0]], "adsorbate": ["N -2.48 0.27 0.25", "O -1.25 0.71 0.90"], "nearest_atoms_of_the_slab": ["Si 0.00 0.00 0.00", "Si -3.32 1.70 -0.38", "Ni -2.51 -1.52 -0.40", "Ni -2.38 0.42 -2.12", "Ni 0.06 3.12 -0.49", "Si -4.07 -1.09 -2.02", "Ni 0.20 1.08 -2.09", "Si -1.49 2.54 -2.02", "Si 1.80 1.58 -0.28", "Ni -4.91 1.08 -2.02", "Ni 0.07 -2.20 -0.47", "Si -5.89 -0.12 -0.38", "Ni -2.53 3.81 -0.56", "Ni -5.11 -2.25 -0.44"]}}, "as_the_other_functionals_relaxed_it": {"rev-vdW-DF2": {"lattice_longer_by_percent": 0.9, "binding": "Its O is bonded to 1 Si of the surface; its N is bonded to 1 Ni and 1 Si of the surface. Within the slab 2 Ni–Si bonds opened and 1 Si–Si bond formed.", "bond_from_its_O_to_Si_ang": 1.71, "clean_slab's_largest_move_from_r²SCAN+rVV10's_scaled_one_ang": 0.5}, "RPBE": {"lattice_longer_by_percent": 1.8, "bond_from_its_O_to_Si_ang": 1.73}}, "orbital_levels_from_the_vacuum_eV": {"about": "An empty level within 1.2 eV of the vacuum is left out.", "r²SCAN+rVV10": {"free_adsorbate": {"highest_filled": -4.91, "lowest_empty": -3.91}}}, "runs_below": "They are those on the slab with its adsorbate, and any that ran out of memory. The references' had like inputs, and are left out with their warnings. The first steps were stopped after six on purpose, which the DFT code can call a failure.", "run_times": ["relaxations with a learned potential, and not DFT (82 atoms): 16 s on one shared H100.", "search for poses with the learned potential PET-MAD-S 1.6.0 and D3 (82 atoms): 520 s on 16 vCPUs (AMD EPYC).", "r²SCAN+rVV10 first steps from several poses in the DFT code, 4 runs (82 atoms): 518 to 1,758 s each on 8 vCPUs (AMD EPYC, Intel Xeon).", "r²SCAN+rVV10 relaxation, 3 runs (82 atoms): 151 to 329 s each on 8 vCPUs (AMD EPYC, Intel Xeon).", "r²SCAN+rVV10 forces at displaced structures, for vibrations, in the DFT code (82 atoms): 2,928 s on 8 vCPUs (Intel Xeon).", "r²SCAN+rVV10 single point (82 atoms): 909 s on 16 vCPUs (Intel Xeon).", "r²SCAN+rVV10 single point, 3 runs (82 atoms): 289 to 635 s each on 8 vCPUs (AMD EPYC, Intel Xeon).", "rev-vdW-DF2 relaxation, 2 runs (82 atoms): 82 to 91 s each on 8 vCPUs (AMD EPYC).", "rev-vdW-DF2 single point, 2 runs (82 atoms): 76 to 120 s each on 8 vCPUs (AMD EPYC, Intel Xeon).", "vdW-DF2 relaxation, 2 runs (82 atoms): 153 to 189 s each on 8 vCPUs (AMD EPYC).", "vdW-DF2 single point, 2 runs (82 atoms): 171 to 183 s each on 8 vCPUs (Intel Xeon).", "RPBE relaxation, 2 runs (82 atoms): 137 to 157 s each on 8 vCPUs (Intel Xeon).", "RPBE single point, 2 runs (82 atoms): 70 to 97 s each on 8 vCPUs (AMD EPYC, Intel Xeon)."]}